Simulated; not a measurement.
{"formula": "Pd3Si", "space_group": "Pnma", "property": "Raman spectrum", "method": {"name": "harmonic modes at Γ, from force constants by perturbation theory in r²SCAN", "program": "The DFT code, with our own scripts for the modes and their symmetries", "known_error": "In our tests on 8 metals, half of 23 measured Raman lines were met within 2.1%, but three were 13 to 15% off."}, "notes": ["Only a few kinds of bond are examined in naming a mode's motion, so it may also stretch others.", "The lines' areas aren't calculated.", "The k-points can move a metal's low modes far: in our tests a denser mesh raised one by half in one metal, and made a large imaginary one real in another."], "caution": "Some of these results are doubtful; see the notes after them.", "values": {"lines_allowed_by_symmetry": 24, "strongest_line_cm-1": null, "strongest_line_percent_of_area": null, "strongest_line_efficiency_1e-9_per_cm_per_sr": null, "total_efficiency_1e-9_per_cm_per_sr": null, "lines": [{"frequency_cm-1": 81, "symmetry": "B3g", "kinetic_energy_and_motion": "Pd 100%"}, {"frequency_cm-1": 92, "symmetry": "Ag", "kinetic_energy_and_motion": "Pd 97%"}, {"frequency_cm-1": 94, "symmetry": "B1g", "kinetic_energy_and_motion": "Pd 100%"}, {"frequency_cm-1": 97, "symmetry": "Ag", "kinetic_energy_and_motion": "Pd 86%"}, {"frequency_cm-1": 101, "symmetry": "B2g", "kinetic_energy_and_motion": "Pd 97%"}, {"frequency_cm-1": 112, "symmetry": "B2g", "kinetic_energy_and_motion": "Pd 88%"}, {"frequency_cm-1": 114, "symmetry": "Ag", "kinetic_energy_and_motion": "Pd 99%"}, {"frequency_cm-1": 120, "symmetry": "B1g", "kinetic_energy_and_motion": "Pd 98%"}, {"frequency_cm-1": 135, "symmetry": "B3g", "kinetic_energy_and_motion": "Pd 96%"}, {"frequency_cm-1": 135, "symmetry": "B2g", "kinetic_energy_and_motion": "Pd 91%"}, {"frequency_cm-1": 138, "symmetry": "B1g", "kinetic_energy_and_motion": "Pd 100%"}, {"frequency_cm-1": 147, "symmetry": "Ag", "kinetic_energy_and_motion": "Pd 96%"}, {"frequency_cm-1": 158, "symmetry": "B3g", "kinetic_energy_and_motion": "Pd 87%"}, {"frequency_cm-1": 159, "symmetry": "B1g", "kinetic_energy_and_motion": "Pd 100%"}, {"frequency_cm-1": 164, "symmetry": "Ag", "kinetic_energy_and_motion": "Pd 87%"}, {"frequency_cm-1": 166, "symmetry": "B2g", "kinetic_energy_and_motion": "Pd 98%"}, {"frequency_cm-1": 178, "symmetry": "B3g", "kinetic_energy_and_motion": "Pd 100%"}, {"frequency_cm-1": 203, "symmetry": "B2g", "kinetic_energy_and_motion": "Pd 99%"}, {"frequency_cm-1": 302, "symmetry": "B2g", "kinetic_energy_and_motion": "Si 84%, Pd 16%; stretches Pd–Si"}, {"frequency_cm-1": 302, "symmetry": "Ag", "kinetic_energy_and_motion": "Si 77%, Pd 23%; stretches Pd–Si"}, {"frequency_cm-1": 313, "symmetry": "B3g", "kinetic_energy_and_motion": "Si 84%, Pd 16%; stretches Pd–Si"}, {"frequency_cm-1": 364, "symmetry": "B1g", "kinetic_energy_and_motion": "Si 98%; stretches Pd–Si"}, {"frequency_cm-1": 366, "symmetry": "Ag", "kinetic_energy_and_motion": "Si 89%; stretches Pd–Si"}, {"frequency_cm-1": 386, "symmetry": "B2g", "kinetic_energy_and_motion": "Si 89%; stretches Pd–Si"}], "optical_modes_by_where_symmetry_allows_them": {"Raman": "7Ag + 5B1g + 7B2g + 5B3g", "infrared": "6B1u + 4B2u + 6B3u", "neither Raman nor infrared": "5Au"}}, "structure": {"cell": {"a": 5.829, "b": 7.549, "c": 5.276}, "sites": [["Pd", "4c", 0.0055, 0.25, 0.0973], ["Pd", "8d", 0.1777, 0.0525, 0.6759], ["Si", "4c", 0.393, 0.25, 0.9692]], "relaxed_in": "r²SCAN", "starting_structure": "a calculated one from the Materials Project"}, "ground_state": {"method": "r²SCAN", "program": "dft", "energy_above_hull_meV_per_atom": 0, "magnetic_order": "none"}, "notes_on_the_results": {"notes": ["In r²SCAN the crystal has no gap, so any laser would be in resonance.", "A separate calculation of its harmonic spectrum, by frozen waves, found no imaginary mode at its own wavevectors.", "The remaining notes are on the crystal's structure and ground state.", "Learned potentials relaxed some other structures of this formula and put them higher, and DFT didn't calculate them, so one may still be lower."]}, "run_times": {"this_property": ["r²SCAN DFPT Γ-point phonons with their ground state (16 atoms, 420 k-points): 44 min on 16 vCPUs (AMD EPYC)."]}}